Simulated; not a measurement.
{"formula": "Ba2CaF8", "space_group": "Cm", "property": "band gap", "method": {"name": "HSE06, without phonons or spin–orbit coupling", "program": "dft", "known_error": "We have no test on such magnets, and in our tests on 44 magnetic insulators of 3d metals HSE06 missed the measured gap by 0.7 eV on average."}, "notes": ["The least direct gap is taken within one spin.", "HSE06's band edges were sought on its k-mesh, at points where the ground state's bands lie at or near their edges, and where its own levels pointed to a narrower gap. So a place that symmetry doesn't fix is usually taken from those bands, and is only rough.", "Coordinates of k are in the reciprocal axes of the conventional cell.", "The remaining notes are on the crystal's structure and ground state.", "r²SCAN can choose the wrong magnetic order, or give one to a crystal that really has none."], "caution": "The crystal's structure or ground state is in some doubt; see the notes after the results.", "values": {"band_gap_eV": 3.03, "gap_type": "indirect", "valence_top_at": "Γ", "conduction_bottom_at": "zone-boundary point k = (1, 0, −0.5)", "least_direct_gap_eV": 3.09, "least_direct_gap_at": "near k = (0.42, 0, −0.2)", "sizes_of_the_largest_moments_within_atomic_spheres_μB": {"F": 0.56}}, "structure": {"cell": {"a": 6.975, "b": 13.117, "c": 4.32, "beta": 121.5}, "sites": [["Ba", "4b", 0, 0.1659, 0], ["Ca", "2a", 0.449, 0, 0.8717], ["F", "2a", 0.2687, 0, 0.2197], ["F", "2a", 0.7816, 0, 0.9112], ["F", "4b", 0.012, 0.3215, 0.4846], ["F", "4b", 0.1953, 0.3589, 0.2685], ["F", "4b", 0.2399, 0.1449, 0.7045]], "relaxed_in": "r²SCAN", "starting_structure": "a calculated one from the Alexandria database"}, "ground_state": {"method": "r²SCAN", "program": "dft", "energy_above_hull_meV_per_atom": 51, "band_gap_eV": 1.29, "magnetic_order": "ferromagnetic", "kind_of_order_is_decided_in_this_method": false}, "notes_on_the_results": {"notes": ["Both edges belong to the minority spin.", "The remaining notes are on the crystal's structure and ground state.", "The magnetic order is undecided, since the lowest states are too close to rank with confidence."]}, "run_times": {"this_property": ["HSE06 single point with band energies (11 atoms, 45 k-points, bands at 8 k-points, spin-polarised): 30 s on 16 vCPUs (AMD EPYC)."]}}